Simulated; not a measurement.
{"formula": "LiNiAcF6", "space_group": "P312", "property": "refractive index and optical absorption", "method": {"name": "r²SCAN+U by independent particles, moved to HSE06's gap, without excitons, local fields, phonons or spin–orbit coupling", "program": "dft", "known_error": "We have no test on magnets, and in our tests on 54 other crystals with direct gaps over 1.2 eV, it missed the refractive index measured below the gap by 3% on average."}, "notes": ["In a magnet one shift for all transitions is crude, and those within an ion's own shell, which colour many such crystals, are missing.", "The onsets share the error of HSE06's gap. In our tests on 44 magnetic insulators of 3d metals, HSE06 missed the measured gap, mostly an edge of absorption, by 0.7 eV on average, and was usually too wide.", "The remaining notes are on the crystal's structure and ground state.", "In our tests on five chlorides and bromides, the gap in r²SCAN with a U was up to 1.5 eV too narrow. We have tested no fluoride, whose gap may be several eV too narrow.", "r²SCAN+U can choose the wrong magnetic order, or give one to a crystal that really has none."], "caution": "The crystal's structure or ground state is in some doubt; see the notes after the results.", "structure": {"cell": {"a": 5.217, "c": 5.28}, "sites": [["Li", "1a", 0, 0, 0], ["Ni", "1c", "1/3", "2/3", 0], ["Ac", "1f", "2/3", "1/3", 0.5], ["F", "6l", 0.0374, 0.3362, 0.2168]], "relaxed_in": "r²SCAN+U (U = 2.4 eV on Ni)", "starting_structure": "a calculated one from the Alexandria database"}, "values": {"refractive_index_at_long_wavelengths": 1.51, "electronic_permittivity": 2.27, "refractive_index_at_589_nm": 1.52, "refractive_index_at_589_nm_by_polarisation": {"across c": 1.51, "along c": 1.52}, "birefringence_at_long_wavelengths": 0.009, "birefringence_at_589_nm": 0.009, "abbe_number": 87, "onset_of_direct_absorption_at_1_per_μm_eV": 6.67, "onset_above_band_gap_eV": 0.12, "onset_of_direct_absorption_at_10_per_μm_eV": 8.37, "direct_absorption_at_589_nm_per_μm": 0, "efficiency_of_an_ideal_solar_cell_0.5_μm_thick_by_direct_absorption_percent": 0.0}, "ground_state": {"method": "r²SCAN+U", "program": "dft", "energy_above_hull_meV_per_atom": 75, "magnetic_order": "ferromagnetic", "kind_of_order_is_decided_in_this_method": false}, "notes_on_the_results": {"notes": ["Every transition is moved up by 1.08 eV, which makes the least direct gap 6.56 eV, as in HSE06. That is also its band gap, to within 0.02 eV.", "The transition across r²SCAN+U's least direct gap, at L, is weak: its Kane energy 2|p|²/m is 0.01 eV, as a mean over polarisations (0.01 across c and 0.02 along c). No transition at that point up to 3.0 eV higher has a mean Kane energy of 1 eV.", "The polarisations' onsets lie close together: their spread, from where one reaches 1 per μm to where all do, is 0.05 eV.", "Up to 14 eV, the mean ε₂, smoothed by 0.1 eV, has peaks of 1.2 at 9.6 eV, 2.2 at 11.6 eV and 2.4 at 12.9 eV.", "The remaining notes are on the crystal's structure and ground state.", "The magnetic order is undecided, since the lowest states are too close to rank with confidence.", "The gap depends on the order: in r²SCAN+U and on the same k-points, another state, with opposed spins and no net moment, has a gap that is 0.05 eV wider."]}, "run_times": {"this_property": ["HSE06 single point with band energies (9 atoms, 4×4×4 k-mesh, bands at 3 k-points, spin-polarised): 82 s on 16 vCPUs (Intel Xeon).", "r²SCAN+U single point with independent-particle optics, 2 runs (9 atoms, 384 k-points, spin-polarised): 3.3 min (1 k-point for the optics, 35 empty bands) and 20 min (45 empty bands, k·p interpolation between the k-points) on 4 vCPUs (Intel Xeon).", "Together these used 1.9 vCPU-hours."]}}